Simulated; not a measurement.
{"formula": "Pd2AgAu9", "space_group": "P4/mmm", "property": "optical response and colour of a metal", "method": {"name": "r²SCAN", "program": "dft", "known_error": "In our tests on 21 metals, its reflectance near 633 nm missed the measured one by 4 percentage points in the median, but by 19 to 28 in copper, TiN and AuAl₂, and in an earlier test by 38 in VN."}, "notes": ["The spectrum is that of independent particles, without local fields or spin–orbit coupling. The free electrons' damping isn't calculated, but taken as 0.1 eV. The transitions between bands are smeared by 0.1 eV, and their lifetimes, which would smooth peaks and dips, are left out.", "A reflectance is a flat surface's at normal incidence, and the colour is that of its mirror reflection in daylight. They and ε are means over polarisations. The film is free-standing and has that mean ε, and the sunlight is AM1.5G. The sphere is far smaller than the wavelength, and a value for a range is a mean over photon energy.", "r²SCAN puts the filled d bands of Au too high, so any transitions from them begin too low, in a true metal by some tenths of an eV.", "The lowest plasmon is taken as the first energy at which ε₁ rises through zero with an ε₂ under 2, or under 5 if that zero is sharp."], "structure": {"cell": {"a": 4.1, "c": 12.15}, "sites": [["Pd", "2g", 0, 0, 0.335], ["Ag", "1a", 0, 0, 0], ["Au", "1c", 0.5, 0.5, 0], ["Au", "2e", 0, 0.5, 0.5], ["Au", "2h", 0.5, 0.5, 0.3348], ["Au", "4i", 0, 0.5, 0.1697]], "relaxed_in": "r²SCAN", "starting_structure": "a calculated one from the Alexandria database"}, "values": {"unscreened_plasma_energy_of_free_electrons_eV": 7.07, "least_unscreened_plasma_energy_over_polarisations_eV": 6.99, "polarisation_of_plasmon_and_onset": "none, as they are those of the mean ε", "lowest_plasmon_eV": null, "interband_onset_eV": null, "reflectance_percent": {"450 nm": 55, "550 nm": 57, "633 nm": 60, "650 nm": 62}, "permittivity_at_633_nm": {"ε1": -7.1, "ε2": 12}, "interband_ε2": {"0.5 eV": 34, "0.75 eV": 16, "1 eV": 12, "1.25 eV": 13, "1.5 eV": 12, "2 eV": 11, "3 eV": 8.2, "5 eV": 5.0}, "plasmonic_quality_−ε1/ε2_at_633_nm": 0.59, "colour_CIELAB": {"L*": 80, "a*": 1, "b*": 2, "C*": 2}, "sunlight_absorbed_by_an_opaque_piece_percent": 30, "daylight_through_a_10_nm_film_percent": 33, "width_of_hyperbolic_range_eV": 0.0, "absorption_of_a_small_sphere_in_water_um2_per_um3": {"400 to 700 nm": 24, "700 to 1350 nm": 4.6}, "mean_interband_ε2_from_800_to_2500_nm": 15}, "ground_state": {"method": "r²SCAN", "program": "dft", "energy_above_hull_meV_per_atom": 3, "magnetic_order": "none"}, "notes_on_the_results": {"notes": ["The free electrons' plasma energy is 7.07 eV (7.0 across c and 7.2 along c). The mean ε₁ first rises through zero at 5.52 eV, but with an ε₂ of 4.5 that is too damped to count as a plasmon. With such a loss a zero counts only if its width is under a fifth of its energy, and this one's width is more than that energy. The mean ε has no plasmon up to 24 eV.", "The mean ε₂ of the transitions between bands is already over 1 at 0.3 eV, the lowest energy that is looked at, so no onset is given.", "At 633 nm, depending on the polarisation, it reflects 61% across c and 58% along c, a contrast of 3 points.", "The absorption of a small sphere of it in water has no strong, clear peak between 0.5 and 5 eV, but rises to 78 μm² per μm³ by 5 eV. The sphere's plasmon needs ε₁ near −3.5 and a small ε₂.", "From 5.44 eV to 5.60 eV, ε₁ is negative for one polarisation and positive for another. But to count as hyperbolic it has to be larger in size than ε₂ in both, and no such range is 0.05 eV wide. Within that stretch it comes nearest at 5.49 eV, where ε is −0.06 + 4.6i across c and 0.06 + 4.4i along c."]}, "run_times": {"this_property": ["r²SCAN single point with independent-particle optics (12 atoms, 288 k-points, 185 bands, k·p interpolation between the k-points): 2.5 min on 4 vCPUs (AMD EPYC)."]}}